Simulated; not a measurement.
{"material": "LaGe on InGaP₂(001)", "family": "metallic compounds on III–V and II–VI semiconductors", "design": {"semiconductor": "InGaP2", "face": "(001)", "contact": "LaGe"}, "name": "LaGe on InGaP₂(001)", "semiconductor": "InGaP2", "semiconductor_face": "(001)", "contact": "LaGe", "contact_structure": "relaxed from COD 7222537", "contact_space_group": "Cmcm", "spin": "none, so any magnetic order is left out", "terminating_element": null, "segregated_element": null, "method": "Periodic cells of alternating semiconductor and contact, each with two interfaces and its own orientation of the contact, which takes the strain. The learned potential PET-MAD chose each cell's endings and arrangement. Our DFT code then relaxed all but the semiconductor's middle in r²SCAN (with that build's own PAW datasets, at 480 eV). That build's own runs of the bulk crystals set its energies and levels against tables of the crystals' lattices, energies of formation and HSE06 band edges. Those tables and the comparison with measurements were made beforehand, with older builds of our DFT code. A barrier joins r²SCAN's Fermi level to the bulk's HSE06 band edges through the electrostatic potential in that middle, with spin–orbit coupling in the valence edge. It and the interface energy are means of the cell's two interfaces. The interface energy is against the bulk semiconductor and the strained contact, whose strain energy is the learned potential's, at the chemical potentials given, which are in the middle of any range that is left free, and against the pure element for any added atoms. That with no reservoir has each cell at the potentials that favour it least, of those that the two crystals allow with the difference between the two mixed elements held as given. A relaxation has settled once its forces are under 0.12 eV/Å and the next step promises under 0.03 eV, or once they are under 0.35 eV/Å and two steps have gained under 0.03 eV.", "check_against_measurements": {"summary": "This method failed its comparison with measurements on such contacts. Against 47 published barriers of cleanly laid contacts on III–V crystals, nearly all pure metals and two on an antimony-covered face, it was 0.30 eV off (root mean square), and 0.19 eV too low on average. The difference between two contacts on one crystal was 0.22 eV off, which is worse than the 0.17 eV of predicting none, though the difference between two semiconductors under one metal did beat that. These compounds, the ordered alloys and interface energies are unchecked. So these values are this method's, and aren't known to be a real contact's.", "properties": {}}, "notes": ["every interface is clean and at 0 K; the search lets the outer 3 to 4 Å of each crystal mix, which for a reactive metal can take up most or all of the contact, as that may be only 11 Å thick", "the search is short and can miss the lowest arrangement, and the barriers have no image lowering or band bending", "the k-mesh is shifted to leave out the zone's centre, so states at a band's very edge aren't sampled; a negative barrier means that the Fermi level lies in the band, and its size is rough", "VASP supplied the band edges' small steps from the k-mesh to the true extrema, and the spin–orbit shift", "the two mixed elements' chemical potentials differ as the energies of formation of InP and GaP do, or as nearly as the contact allows", "InGaP₂ is an ordered crystal, which stands for the alloy with equal parts"], "caution": "Some of these results are doubtful; see the notes after them.", "electron_barrier_eV": 0.08, "hole_barrier_eV": 1.65, "hse06_band_gap_eV": 1.73, "interface_energy_J_per_m2": -0.64, "interface_energy_with_no_reservoir_J_per_m2": 0.06, "values_are": "means over the cells", "cells_without_a_result": 0, "barrier_standard_error_eV": 0.14, "barrier_standard_error_is": "from the 0.14 eV by which such a contact's cells usually scatter", "chemical_potentials_against_the_elements_eV": {"In": -0.35, "Ga": -0.64, "P": -0.35, "La": -0.95, "Ge": -0.95}, "cells": [{"contact_face": "(010)", "contact_strains_percent": [6.0, -2.6], "area_angstrom2": 96.1, "formula": "Ga24Ge24In24La30P56", "electron_barrier_eV": 0.08, "hole_barrier_eV": 1.65, "interface_energy_J_per_m2": -0.64, "rough_electron_barriers_at_the_semiconductors_upper_and_lower_faces_from_the_field_in_its_middle_eV": [0.03, 0.14], "k_mesh": [4, 2, 1], "largest_force_eV_per_angstrom": 0.071, "relaxation_settled": true, "thickest_mixed_layer_angstrom": 2.2, "contact_atoms": 54, "contact_atoms_over_3.6_angstrom_from_the_semiconductors": 36, "structure_from_the_learned_potential": {"lattice_angstrom": [[8.004, 0.0, 0.0], [0.0, 12.006, 0.0], [-3.524, -0.032, 39.986]], "species": ["La", "La", "La", "Ge", "Ge", "Ge", "Ge", "Ge", "Ge", "La", "La", "P", "La", "La", "La", "La", "P", "P", "P", "P", "P", "P", "In", "In", "In", "In", "In", "In", "P", "P", "P", "P", "P", "P", "Ga", "Ga", "Ga", "Ga", "Ga", "Ga", "P", "P", "P", "P", "P", "P", "In", "In", "In", "In", "In", "In", "P", "P", "P", "P", "P", "P", "Ga", "Ga", "Ga", "Ga", "Ga", "Ga", "P", "P", "P", "P", "P", "P", "In", "In", "In", "In", "In", "In", "P", "P", "P", "P", "P", "P", "Ga", "Ga", "Ga", "Ga", "Ga", "Ga", "P", "P", "P", "P", "P", "P", "In", "In", "In", "In", "In", "In", "P", "P", "P", "P", "P", "P", "Ga", "Ga", "Ga", "Ga", "Ga", "Ga", "P", "P", "P", "P", "P", "P", "La", "La", "La", "La", "La", "La", "P", "Ge", "Ge", "Ge", "Ge", "Ge", "Ge", "La", "La", "La", "La", "La", "La", "Ge", "Ge", "Ge", "Ge", "Ge", "Ge", "La", "La", "La", "La", "La", "La", "Ge", "Ge", "Ge", "Ge", "Ge", "Ge", "La", "La", "La"], "cartesian_positions_angstrom": [[0.784, 7.925, -16.026], [3.222, 3.988, -15.996], [6.027, 11.969, -15.955], [0.298, 4.61, -15.422], [3.712, 7.281, -15.432], [5.888, 8.691, -15.349], [2.972, 0.792, -15.361], [1.049, 11.116, -15.361], [6.132, 3.204, -15.315], [3.676, 9.918, -13.398], [0.192, 1.861, -13.24], [5.83, 11.866, -13.17], [7.972, 5.925, -12.72], [7.851, 9.938, -12.729], [3.998, 6.025, -12.685], [4.155, 2.005, -12.674], [2.114, 11.956, -11.706], [2.001, 3.975, -11.688], [1.943, 7.952, -11.663], [5.896, 8.007, -11.613], [6.061, 4.047, -11.59], [6.458, 0.126, -11.143], [1.955, 1.944, -9.963], [2.024, 10.008, -9.957], [1.979, 5.97, -9.883], [5.994, 6.055, -9.837], [5.961, 9.92, -9.814], [6.052, 2.273, -9.734], [3.953, 2.019, -8.372], [0.03, 9.982, -8.367], [3.974, 6.0, -8.34], [8.007, 6.012, -8.327], [3.956, 10.0, -8.34], [0.065, 2.022, -8.296], [0.005, -0.02, -7.024], [0.025, 4.018, -6.986], [0.021, 8.02, -7.01], [4.0, 12.017, -7.033], [3.984, 3.998, -7.017], [3.991, 8.012, -7.012], [6.002, -0.002, -5.744], [6.001, 4.001, -5.742], [6.007, 8.002, -5.742], [2.005, 12.006, -5.736], [2.011, 4.01, -5.71], [2.006, 8.0, -5.718], [6.003, 10.005, -4.164], [6.003, 2.001, -4.164], [6.003, 6.003, -4.164], [2.001, 10.005, -4.164], [2.001, 2.001, -4.164], [2.001, 6.003, -4.164], [8.004, 10.005, -2.616], [0.0, 2.001, -2.616], [0.0, 6.003, -2.616], [4.002, 10.005, -2.616], [4.002, 2.001, -2.616], [4.002, 6.003, -2.616], [0.0, 0.0, -1.308], [0.0, 4.002, -1.308], [0.0, 8.004, -1.308], [4.002, 12.006, -1.308], [4.002, 4.002, -1.308], [4.002, 8.004, -1.308], [6.003, 0.0, -0.0], [6.003, 4.002, -0.0], [6.003, 8.004, -0.0], [2.001, 12.006, -0.0], [2.001, 4.002, -0.0], [2.001, 8.004, -0.0], [6.003, 10.005, 1.549], [6.003, 2.001, 1.549], [6.003, 6.003, 1.549], [2.001, 10.005, 1.549], [2.001, 2.001, 1.549], [2.001, 6.003, 1.549], [8.004, 10.005, 3.098], [0.0, 2.001, 3.098], [0.0, 6.003, 3.098], [4.002, 10.005, 3.098], [4.002, 2.001, 3.098], [4.002, 6.003, 3.098], [0.0, 0.0, 4.406], [0.0, 4.002, 4.406], [0.0, 8.004, 4.406], [4.002, 12.006, 4.406], [4.002, 4.002, 4.406], [4.002, 8.004, 4.406], [6.005, -0.017, 5.709], [6.001, 4.008, 5.736], [6.004, 7.996, 5.735], [2.001, 11.993, 5.708], [2.005, 3.997, 5.735], [2.001, 8.011, 5.733], [6.019, 1.98, 7.225], [2.02, 1.974, 7.238], [1.99, 6.01, 7.254], [6.015, 10.006, 7.257], [1.966, 10.019, 7.264], [5.984, 6.009, 7.282], [0.016, 1.937, 8.78], [3.992, 10.043, 8.798], [4.03, 1.908, 8.806], [8.0, 6.003, 8.826], [3.966, 6.039, 8.863], [7.988, 10.026, 8.878], [4.021, 3.931, 9.976], [0.02, 3.935, 10.018], [7.924, 7.995, 10.111], [3.944, 8.126, 10.119], [0.063, 0.034, 10.174], [4.033, 11.948, 10.182], [6.08, 3.927, 11.406], [1.972, 3.923, 11.457], [5.899, 8.047, 11.551], [2.092, 11.986, 11.632], [1.88, 8.033, 11.66], [6.063, 0.01, 11.747], [3.837, 5.983, 12.329], [4.21, 2.05, 12.598], [7.943, 9.979, 12.626], [7.732, 5.931, 12.74], [0.315, 1.987, 12.936], [3.914, 9.997, 13.136], [5.397, 5.414, 14.55], [4.202, 7.45, 15.141], [1.37, 11.12, 15.19], [6.355, 8.849, 15.187], [3.413, 0.642, 15.228], [6.727, 3.016, 15.307], [0.814, 4.616, 15.315], [6.392, -0.021, 15.751], [1.254, 7.901, 15.783], [3.684, 3.778, 16.016], [6.508, 5.997, 17.052], [1.141, 1.894, 17.081], [3.836, 9.946, 17.101], [4.082, 1.079, 17.906], [6.8, 9.177, 17.796], [1.399, 5.147, 17.934], [6.195, 2.684, 17.881], [0.885, 10.724, 17.805], [3.529, 6.694, 17.878], [3.798, 3.91, 19.57], [6.498, 11.906, 19.528], [1.171, 7.957, 19.523], [7.806, 3.907, 20.348], [2.48, 11.914, 20.355], [5.184, 7.938, 20.315], [5.407, 5.15, 21.96], [0.054, 1.136, 22.023], [2.812, 9.124, 22.014], [7.582, 6.696, 21.941], [2.161, 2.701, 22.043], [4.917, 10.7, 22.006], [5.105, 1.922, 22.762], [7.874, 9.921, 22.737], [2.488, 5.915, 22.872]]}, "structure_relaxed_in_r2scan": {"lattice_angstrom": [[8.004, 0.0, 0.0], [0.0, 12.006, 0.0], [-3.538, -0.046, 40.01]], "species": ["La", "La", "La", "Ge", "Ge", "Ge", "Ge", "Ge", "Ge", "La", "La", "P", "La", "La", "La", "La", "P", "P", "P", "P", "P", "P", "In", "In", "In", "In", "In", "In", "P", "P", "P", "P", "P", "P", "Ga", "Ga", "Ga", "Ga", "Ga", "Ga", "P", "P", "P", "P", "P", "P", "In", "In", "In", "In", "In", "In", "P", "P", "P", "P", "P", "P", "Ga", "Ga", "Ga", "Ga", "Ga", "Ga", "P", "P", "P", "P", "P", "P", "In", "In", "In", "In", "In", "In", "P", "P", "P", "P", "P", "P", "Ga", "Ga", "Ga", "Ga", "Ga", "Ga", "P", "P", "P", "P", "P", "P", "In", "In", "In", "In", "In", "In", "P", "P", "P", "P", "P", "P", "Ga", "Ga", "Ga", "Ga", "Ga", "Ga", "P", "P", "P", "P", "P", "P", "La", "La", "La", "La", "La", "La", "P", "Ge", "Ge", "Ge", "Ge", "Ge", "Ge", "La", "La", "La", "La", "La", "La", "Ge", "Ge", "Ge", "Ge", "Ge", "Ge", "La", "La", "La", "La", "La", "La", "Ge", "Ge", "Ge", "Ge", "Ge", "Ge", "La", "La", "La"], "cartesian_positions_angstrom": [[0.773, 7.938, -16.016], [3.263, 3.972, -16.013], [6.011, 11.961, -15.979], [0.328, 4.628, -15.458], [3.712, 7.261, -15.484], [5.857, 8.667, -15.376], [2.943, 0.799, -15.389], [1.055, 11.118, -15.372], [6.182, 3.223, -15.351], [3.662, 9.896, -13.412], [0.201, 1.862, -13.22], [5.845, 11.88, -13.156], [7.944, 5.941, -12.774], [7.856, 9.933, -12.732], [3.992, 5.999, -12.75], [4.144, 2.025, -12.728], [2.144, 11.96, -11.736], [1.986, 4.007, -11.679], [1.944, 7.912, -11.683], [5.877, 7.994, -11.632], [6.053, 4.051, -11.594], [6.51, 0.107, -11.128], [1.967, 1.958, -9.994], [2.022, 9.98, -10.001], [1.982, 5.958, -9.9], [5.985, 6.045, -9.864], [5.954, 9.897, -9.845], [6.042, 2.26, -9.769], [3.956, 2.013, -8.353], [0.026, 9.985, -8.362], [3.975, 5.997, -8.323], [8.002, 6.012, -8.324], [3.952, 9.996, -8.337], [0.059, 2.016, -8.302], [0.002, -0.024, -7.038], [0.023, 4.012, -7.004], [0.019, 8.02, -7.024], [3.998, 12.016, -7.043], [3.985, 3.991, -7.022], [3.988, 8.004, -7.02], [6.001, -0.002, -5.729], [6.001, 4.001, -5.722], [6.005, 8.005, -5.724], [2.002, 12.006, -5.718], [2.008, 4.01, -5.694], [2.002, 8.001, -5.701], [6.003, 10.005, -4.164], [6.003, 2.001, -4.164], [6.003, 6.003, -4.164], [2.001, 10.005, -4.164], [2.001, 2.001, -4.164], [2.001, 6.003, -4.164], [8.004, 10.005, -2.616], [0.0, 2.001, -2.616], [0.0, 6.003, -2.616], [4.002, 10.005, -2.616], [4.002, 2.001, -2.616], [4.002, 6.003, -2.616], [0.0, 0.0, -1.308], [0.0, 4.002, -1.308], [0.0, 8.004, -1.308], [4.002, 12.006, -1.308], [4.002, 4.002, -1.308], [4.002, 8.004, -1.308], [6.003, 0.0, 0.0], [6.003, 4.002, 0.0], [6.003, 8.004, 0.0], [2.001, 12.006, 0.0], [2.001, 4.002, 0.0], [2.001, 8.004, 0.0], [6.003, 10.005, 1.549], [6.003, 2.001, 1.549], [6.003, 6.003, 1.549], [2.001, 10.005, 1.549], [2.001, 2.001, 1.549], [2.001, 6.003, 1.549], [8.004, 10.005, 3.098], [0.0, 2.001, 3.098], [0.0, 6.003, 3.098], [4.002, 10.005, 3.098], [4.002, 2.001, 3.098], [4.002, 6.003, 3.098], [0.0, 0.0, 4.406], [0.0, 4.002, 4.406], [0.0, 8.004, 4.406], [4.002, 12.006, 4.406], [4.002, 4.002, 4.406], [4.002, 8.004, 4.406], [6.005, -0.014, 5.692], [6.001, 4.013, 5.726], [6.003, 7.998, 5.721], [2.0, 11.996, 5.687], [2.003, 4.004, 5.721], [2.003, 8.01, 5.717], [6.018, 1.98, 7.234], [2.018, 1.974, 7.24], [2.001, 6.012, 7.273], [6.018, 10.009, 7.261], [1.976, 10.022, 7.262], [5.996, 6.012, 7.302], [0.015, 1.946, 8.772], [3.997, 10.076, 8.788], [4.023, 1.916, 8.774], [8.015, 6.007, 8.828], [3.982, 6.048, 8.852], [7.998, 10.038, 8.832], [4.033, 3.924, 9.98], [0.043, 3.939, 10.036], [7.935, 8.029, 10.108], [3.961, 8.161, 10.117], [0.072, 0.026, 10.18], [4.033, 11.978, 10.211], [6.078, 3.944, 11.397], [1.999, 3.934, 11.471], [5.95, 8.072, 11.523], [2.069, 12.002, 11.635], [1.869, 8.071, 11.656], [6.055, 0.027, 11.766], [3.881, 6.024, 12.316], [4.215, 2.082, 12.688], [7.943, 10.013, 12.732], [7.761, 5.953, 12.767], [0.293, 2.009, 12.956], [3.907, 10.017, 13.156], [5.405, 5.448, 14.535], [4.166, 7.432, 15.13], [1.393, 11.108, 15.254], [6.291, 8.841, 15.221], [3.421, 0.614, 15.271], [6.757, 3.004, 15.389], [0.813, 4.529, 15.277], [6.409, -0.054, 15.844], [1.209, 7.899, 15.82], [3.7, 3.799, 15.995], [6.5, 5.956, 17.092], [1.127, 1.86, 17.184], [3.819, 9.913, 17.184], [4.086, 1.069, 17.937], [6.811, 9.137, 17.82], [1.419, 5.125, 17.92], [6.16, 2.682, 17.926], [0.852, 10.716, 17.839], [3.532, 6.69, 17.902], [3.779, 3.906, 19.596], [6.491, 11.885, 19.585], [1.18, 7.924, 19.537], [7.788, 3.904, 20.334], [2.476, 11.895, 20.329], [5.182, 7.929, 20.311], [5.402, 5.129, 21.942], [0.071, 1.112, 22.028], [2.827, 9.121, 22.004], [7.563, 6.705, 21.936], [2.138, 2.684, 22.022], [4.883, 10.71, 22.06], [5.102, 1.958, 22.696], [7.869, 9.88, 22.674], [2.487, 5.899, 22.805]]}}], "notes_on_the_results": {"notes": ["in cell 1 the two interfaces together are rich in the semiconductor's anions, as the search could choose among a face's endings and add atoms; a real contact with fewer to draw on could have another barrier", "at electron barriers under 0.15 eV the Fermi level is inside r²SCAN's own conduction band, whose electrons may hold the barrier up", "in its cell the two crystals have mixed, so the interface isn't abrupt: the barrier there is that of the mixed layer found, and not of the contact's own crystal and face, and the interface energy includes the heat of that reaction, as far as this thin cell and short search let it go", "the search could add or remove atoms at the chemical potentials given, as if from a reservoir, and the interface energy includes what that gained; had the two crystals been their only source, with pure elements left over or the alloy's proportions shifted, the same cells would give 0.06 J/m², or less if those elements reacted in turn", "along (001) this ordered alloy is a stack of pure planes, and the search tried only three of each face's four endings, so which parent compound's layer meets the contact, and a surplus of up to a plane, may come from that limit or from only a slight preference"]}, "run_times": ["structure search with the learned potential PET-MAD (158 atoms): 447 s on 16 vCPUs (Intel Xeon).", "r²SCAN relaxation of a contact's cell in our DFT code (158 atoms): 151 s on 16 vCPUs (AMD EPYC).", "r²SCAN single point of a contact's cell in our DFT code (158 atoms): 98 s on 32 vCPUs (AMD EPYC).", "r²SCAN single point of the bulk semiconductor in our DFT code (4 atoms): 4 s on 16 vCPUs (AMD EPYC).", "r²SCAN single points of the bulk references in our DFT code, 6 runs (1 to 8 atoms): 4 to 11 s each on 8 vCPUs (AMD EPYC, Intel Xeon).", "r²SCAN single points of the bulk references in our DFT code (2 atoms): 3 s on 16 vCPUs (AMD EPYC)."]}